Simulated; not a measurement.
{"material": "VNi₂ on c-BN(001)", "family": "contacts to nitride semiconductors", "design": {"semiconductor": "c-BN", "face": "(001)", "contact": "VNi2"}, "name": "VNi₂ on c-BN(001)", "semiconductor": "c-BN", "semiconductor_face": "(001)", "contact": "VNi2", "contact_structure": "relaxed from COD 1523674", "contact_space_group": "Immm", "spin": "none, so any magnetic order is left out", "terminating_element": null, "segregated_element": null, "method": "Periodic cells of alternating semiconductor and contact, each with two interfaces and its own orientation of the contact, which takes the strain. The learned potential PET-MAD chose each cell's endings and arrangement. Our DFT code then relaxed all but the semiconductor's middle in r²SCAN (PAW, 480 eV). A barrier joins r²SCAN's Fermi level to the bulk's HSE06 band edges through the electrostatic potential in that middle, with spin–orbit coupling in the valence edge. It and the interface energy are means of the cell's two interfaces. The interface energy is against the bulk semiconductor and the strained contact, whose strain energy is the learned potential's, at the chemical potentials given, which are in the middle of any range that is left free, and against the pure element for any added atoms. That with no reservoir has each cell at the potentials that favour it least, of those that the two crystals allow. A relaxation has settled once its forces are under 0.12 eV/Å and the next step promises under 0.03 eV, or once they are under 0.35 eV/Å and two steps have gained under 0.03 eV.", "check_against_measurements": {"summary": "This method failed its comparison with measurements on such contacts. Against published electron barriers of 13 contacts on GaN and AlN, it was 1.16 eV off (root mean square), though studies of n-type and p-type layers differ by more than that among themselves. Within one study, the difference between two contacts was 1.00 eV off, which is worse than the 0.42 eV of predicting none. AlGaN₂, BN, most compounds and interface energies are unchecked. That comparison came before the search was made to favour stoichiometric faces, and a rerun of most of its cases was still worse than predicting none. The calculated gaps of GaN and AlN are 3.15 and 5.61 eV, against a measured 3.43 (Liu et al., MRS Proceedings) and 6.02 (Physical Review B 82, 075208, 2010). So these values are this method's, and aren't known to be a real contact's.", "properties": {}}, "notes": ["every interface is clean and at 0 K; the search lets the outer 3 to 4 Å of each crystal mix, which for a reactive metal can take up most or all of the contact, as that may be only 11 Å thick", "the search is short and can miss the lowest arrangement, and the barriers have no image lowering or band bending", "the k-mesh is shifted to leave out the zone's centre, so states at a band's very edge aren't sampled; a negative barrier means that the Fermi level lies in the band, and its size is rough", "VASP supplied the band edges' small steps from the k-mesh to the true extrema, and the spin–orbit shift", "in choosing the cells, any more or less N than a stoichiometric face has was priced at whichever end of the semiconductor's range of chemical potentials favours it least"], "caution": "Some of these results are doubtful; see the notes after them.", "electron_barrier_eV": 3.27, "hole_barrier_eV": 2.51, "hse06_band_gap_eV": 5.78, "interface_energy_J_per_m2": 3.64, "interface_energy_with_no_reservoir_J_per_m2": 4.21, "values_are": "means over the cells", "cells_without_a_result": 0, "barrier_standard_error_eV": 0.23, "barrier_standard_error_is": "from the difference between a cell's two interfaces", "chemical_potentials_against_the_elements_eV": {"B": -1.32, "N": -1.32, "V": -0.34, "Ni": -0.17}, "cells": [{"contact_face": "(001)", "contact_strains_percent": [2.2, -3.6], "area_angstrom2": 52.2, "formula": "B68N68Ni36V25", "electron_barrier_eV": 3.4, "hole_barrier_eV": 2.38, "interface_energy_J_per_m2": 4.0, "k_mesh": [6, 4, 1], "largest_force_eV_per_angstrom": 0.339, "relaxation_settled": true, "thickest_mixed_layer_angstrom": 0.0, "contact_atoms": 61, "contact_atoms_over_3.6_angstrom_from_the_semiconductors": 36, "structure_from_the_learned_potential": {"lattice_angstrom": [[5.11, 0.0, 0.0], [0.0, 10.22, 0.0], [-1.291, 2.13, 28.812]], "species": ["Ni", "Ni", "Ni", "Ni", "Ni", "Ni", "Ni", "Ni", "Ni", "Ni", "Ni", "Ni", "V", "V", "V", "V", "V", "V", "V", "N", "N", "N", "N", "B", "B", "B", "B", "B", "B", "B", "B", "N", "N", "N", "N", "N", "N", "N", "N", "B", "B", "B", "B", "B", "B", "B", "B", "N", "N", "N", "N", "N", "N", "N", "N", "B", "B", "B", "B", "B", "B", "B", "B", "N", "N", "N", "N", "N", "N", "N", "N", "B", "B", "B", "B", "B", "B", "B", "B", "N", "N", "N", "N", "N", "N", "N", "N", "B", "B", "B", "B", "B", "B", "B", "B", "N", "N", "N", "N", "N", "N", "N", "N", "B", "B", "B", "B", "B", "B", "B", "B", "N", "N", "N", "N", "N", "N", "N", "N", "B", "B", "B", "B", "B", "B", "B", "B", "N", "N", "N", "N", "N", "N", "N", "N", "B", "B", "B", "B", "B", "B", "B", "B", "N", "N", "N", "N", "N", "N", "N", "N", "B", "B", "B", "B", "V", "V", "V", "V", "V", "V", "Ni", "Ni", "Ni", "Ni", "Ni", "Ni", "Ni", "Ni", "Ni", "Ni", "Ni", "Ni", "V", "V", "V", "V", "V", "V", "Ni", "Ni", "Ni", "Ni", "Ni", "Ni", "Ni", "Ni", "Ni", "Ni", "Ni", "Ni", "V", "V", "V", "V", "V", "V"], "cartesian_positions_angstrom": [[1.278, 1.276, -11.997], [3.832, 1.276, -11.988], [3.833, 8.027, -11.846], [3.833, 4.738, -11.843], [1.277, 8.004, -11.828], [1.278, 4.76, -11.825], [0.021, 2.962, -10.762], [0.022, 9.805, -10.766], [2.533, 2.962, -10.761], [2.532, 9.804, -10.765], [0.005, 6.383, -10.398], [2.551, 6.384, -10.401], [3.83, 1.272, -9.475], [1.277, 1.273, -9.447], [3.836, 8.429, -9.252], [3.834, 4.336, -9.247], [1.278, 4.578, -9.181], [1.278, 8.186, -9.181], [3.83, 6.384, -8.168], [1.28, 2.677, -8.089], [1.277, 10.091, -8.089], [3.833, 2.666, -8.074], [3.831, 10.101, -8.072], [2.551, 2.587, -7.233], [2.546, 10.189, -7.23], [5.116, 10.189, -7.232], [0.009, 2.588, -7.231], [2.234, 7.736, -7.187], [2.232, 5.029, -7.19], [0.312, 5.023, -7.189], [0.316, 7.735, -7.188], [2.543, 6.38, -6.39], [0.008, 6.379, -6.389], [2.545, 1.28, -6.33], [5.108, 1.276, -6.33], [2.536, 8.941, -6.276], [0.01, 8.94, -6.276], [2.539, 3.83, -6.274], [0.01, 3.829, -6.267], [1.271, 1.276, -5.42], [3.829, 1.282, -5.431], [3.829, 6.388, -5.431], [3.83, 3.846, -5.405], [3.827, 8.922, -5.408], [1.277, 6.382, -5.402], [1.275, 8.963, -5.368], [1.277, 3.811, -5.368], [3.823, 5.125, -4.519], [3.826, 7.646, -4.516], [3.833, -0.001, -4.523], [3.827, 2.556, -4.51], [1.27, 7.652, -4.514], [1.272, 5.115, -4.506], [1.27, 0.005, -4.498], [1.274, 2.548, -4.499], [2.548, 7.663, -3.605], [2.557, 0.0, -3.616], [2.551, 2.554, -3.607], [2.552, 5.114, -3.6], [5.104, 7.66, -3.605], [5.102, 0.006, -3.61], [5.106, 2.55, -3.609], [5.1, 5.115, -3.604], [2.555, 8.942, -2.71], [2.555, 1.278, -2.71], [2.555, 3.832, -2.71], [2.555, 6.387, -2.71], [5.11, 8.942, -2.71], [5.11, 1.278, -2.71], [5.11, 3.832, -2.71], [5.11, 6.387, -2.71], [3.832, 6.387, -1.807], [3.832, 8.942, -1.807], [3.832, 1.278, -1.807], [3.832, 3.832, -1.807], [1.278, 6.387, -1.807], [1.278, 8.942, -1.807], [1.278, 1.278, -1.807], [1.278, 3.832, -1.807], [3.832, 7.665, -0.903], [3.832, 10.22, -0.903], [3.832, 2.555, -0.903], [3.832, 5.11, -0.903], [1.278, 7.665, -0.903], [1.278, 10.22, -0.903], [1.278, 2.555, -0.903], [1.278, 5.11, -0.903], [0.0, 5.11, 0.0], [0.0, 7.665, 0.0], [0.0, 0.0, 0.0], [0.0, 2.555, 0.0], [2.555, 5.11, 0.0], [2.555, 7.665, 0.0], [2.555, 0.0, 0.0], [2.555, 2.555, 0.0], [0.0, 6.387, 0.903], [0.0, 8.942, 0.903], [0.0, 1.278, 0.903], [0.0, 3.832, 0.903], [2.555, 6.387, 0.903], [2.555, 8.942, 0.903], [2.555, 1.278, 0.903], [2.555, 3.832, 0.903], [1.278, 3.832, 1.807], [1.278, 6.387, 1.807], [1.278, 8.942, 1.807], [1.278, 1.278, 1.807], [3.832, 3.832, 1.807], [3.832, 6.387, 1.807], [3.832, 8.942, 1.807], [3.832, 1.278, 1.807], [1.278, 5.11, 2.71], [1.278, 7.665, 2.71], [1.278, 10.22, 2.71], [1.278, 2.555, 2.71], [3.832, 5.11, 2.71], [3.832, 7.665, 2.71], [3.832, 10.22, 2.71], [3.832, 2.555, 2.71], [2.556, 2.566, 3.597], [2.556, 5.111, 3.598], [2.556, 7.654, 3.596], [2.555, -0.002, 3.608], [0.001, 2.569, 3.607], [0.002, 5.109, 3.61], [0.001, 7.65, 3.607], [0.0, -0.002, 3.598], [2.558, 3.837, 4.5], [2.556, 6.384, 4.502], [5.112, 1.262, 4.505], [5.109, 8.954, 4.505], [0.004, 3.844, 4.518], [5.112, 6.373, 4.519], [2.554, 8.938, 4.521], [2.557, 1.279, 4.519], [1.276, 1.334, 5.389], [3.838, 1.334, 5.389], [1.272, 8.888, 5.389], [3.836, 8.888, 5.39], [3.803, 3.858, 5.434], [3.801, 6.363, 5.436], [1.316, 3.857, 5.436], [1.314, 6.364, 5.438], [3.869, 2.566, 6.268], [3.867, 7.655, 6.267], [1.244, 2.565, 6.27], [1.243, 7.656, 6.27], [1.308, 5.111, 6.334], [3.816, 5.109, 6.333], [3.835, 10.22, 6.384], [1.272, 10.22, 6.384], [5.11, 2.779, 6.997], [5.108, 7.44, 6.997], [2.552, 0.002, 7.23], [5.107, 0.003, 7.255], [0.014, 5.11, 7.784], [2.57, 5.106, 7.919], [3.786, 8.589, 8.126], [1.316, 8.591, 8.125], [3.787, 1.636, 8.132], [1.318, 1.634, 8.132], [5.101, 3.365, 9.164], [5.097, 6.859, 9.16], [2.541, 6.877, 9.276], [2.544, 3.341, 9.286], [5.102, 10.221, 9.382], [2.549, 0.002, 9.427], [1.262, 5.113, 10.456], [3.82, 5.113, 10.457], [3.83, 8.494, 10.591], [1.255, 8.495, 10.591], [3.833, 1.723, 10.6], [1.255, 1.723, 10.6], [5.097, 6.792, 11.798], [5.098, 3.432, 11.806], [5.097, 10.211, 11.882], [2.542, 6.792, 11.828], [2.542, 3.432, 11.838], [2.542, 10.212, 11.881], [1.263, 8.49, 13.112], [1.262, 5.129, 13.08], [1.263, 1.707, 13.113], [3.821, 8.49, 13.112], [3.822, 5.129, 13.08], [3.821, 1.707, 13.113], [5.097, 6.83, 14.382], [5.097, 3.421, 14.335], [5.097, 10.187, 14.387], [2.542, 6.829, 14.38], [2.542, 3.421, 14.341], [2.542, 10.187, 14.383], [3.821, 5.141, 15.608], [3.82, 1.672, 15.606], [3.818, 8.509, 15.685], [1.262, 5.141, 15.608], [1.263, 1.672, 15.607], [1.266, 8.51, 15.685]]}, "structure_relaxed_in_r2scan": {"lattice_angstrom": [[5.11, 0.0, 0.0], [0.0, 10.22, 0.0], [-1.29, 2.132, 28.866]], "species": ["Ni", "Ni", "Ni", "Ni", "Ni", "Ni", "Ni", "Ni", "Ni", "Ni", "Ni", "Ni", "V", "V", "V", "V", "V", "V", "V", "N", "N", "N", "N", "B", "B", "B", "B", "B", "B", "B", "B", "N", "N", "N", "N", "N", "N", "N", "N", "B", "B", "B", "B", "B", "B", "B", "B", "N", "N", "N", "N", "N", "N", "N", "N", "B", "B", "B", "B", "B", "B", "B", "B", "N", "N", "N", "N", "N", "N", "N", "N", "B", "B", "B", "B", "B", "B", "B", "B", "N", "N", "N", "N", "N", "N", "N", "N", "B", "B", "B", "B", "B", "B", "B", "B", "N", "N", "N", "N", "N", "N", "N", "N", "B", "B", "B", "B", "B", "B", "B", "B", "N", "N", "N", "N", "N", "N", "N", "N", "B", "B", "B", "B", "B", "B", "B", "B", "N", "N", "N", "N", "N", "N", "N", "N", "B", "B", "B", "B", "B", "B", "B", "B", "N", "N", "N", "N", "N", "N", "N", "N", "B", "B", "B", "B", "V", "V", "V", "V", "V", "V", "Ni", "Ni", "Ni", "Ni", "Ni", "Ni", "Ni", "Ni", "Ni", "Ni", "Ni", "Ni", "V", "V", "V", "V", "V", "V", "Ni", "Ni", "Ni", "Ni", "Ni", "Ni", "Ni", "Ni", "Ni", "Ni", "Ni", "Ni", "V", "V", "V", "V", "V", "V"], "cartesian_positions_angstrom": [[1.278, 1.276, -12.024], [3.833, 1.275, -12.011], [3.833, 8.029, -11.846], [3.833, 4.738, -11.84], [1.278, 8.013, -11.832], [1.278, 4.753, -11.825], [0.019, 2.934, -10.776], [0.019, 9.831, -10.778], [2.537, 2.934, -10.775], [2.537, 9.831, -10.778], [0.008, 6.387, -10.406], [2.548, 6.387, -10.406], [3.833, 1.274, -9.452], [1.278, 1.274, -9.44], [3.834, 8.473, -9.25], [3.833, 4.298, -9.252], [1.278, 4.552, -9.176], [1.278, 8.222, -9.174], [3.834, 6.385, -8.206], [1.276, 2.665, -8.093], [1.279, 10.104, -8.09], [3.831, 2.648, -8.073], [3.835, 10.122, -8.072], [2.546, 2.579, -7.23], [2.55, 10.195, -7.229], [5.119, 10.196, -7.227], [0.006, 2.579, -7.231], [2.294, 7.75, -7.199], [2.295, 5.015, -7.203], [0.264, 5.016, -7.199], [0.261, 7.757, -7.197], [2.554, 6.38, -6.41], [0.002, 6.385, -6.412], [2.555, 1.276, -6.328], [5.114, 1.28, -6.326], [2.543, 8.939, -6.28], [0.012, 8.944, -6.275], [2.542, 3.832, -6.277], [0.01, 3.83, -6.278], [1.281, 1.28, -5.436], [3.833, 1.277, -5.435], [3.834, 6.384, -5.442], [3.832, 3.842, -5.419], [3.832, 8.929, -5.418], [1.276, 6.386, -5.426], [1.278, 8.97, -5.382], [1.275, 3.806, -5.384], [3.832, 5.124, -4.524], [3.83, 7.644, -4.526], [3.828, -0.006, -4.51], [3.834, 2.559, -4.509], [1.277, 7.657, -4.515], [1.273, 5.118, -4.513], [1.276, 0.01, -4.496], [1.273, 2.549, -4.495], [2.556, 7.659, -3.614], [2.554, 0.007, -3.61], [2.556, 2.548, -3.615], [2.555, 5.116, -3.616], [5.106, 7.66, -3.615], [5.105, 0.006, -3.613], [5.107, 2.549, -3.61], [5.106, 5.115, -3.612], [2.555, 8.942, -2.71], [2.555, 1.278, -2.71], [2.555, 3.832, -2.71], [2.555, 6.387, -2.71], [5.11, 8.942, -2.71], [5.11, 1.278, -2.71], [5.11, 3.832, -2.71], [5.11, 6.387, -2.71], [3.832, 6.387, -1.807], [3.832, 8.942, -1.807], [3.832, 1.278, -1.807], [3.832, 3.832, -1.807], [1.278, 6.387, -1.807], [1.278, 8.942, -1.807], [1.278, 1.278, -1.807], [1.278, 3.832, -1.807], [3.832, 7.665, -0.903], [3.832, 10.22, -0.903], [3.832, 2.555, -0.903], [3.832, 5.11, -0.903], [1.278, 7.665, -0.903], [1.278, 10.22, -0.903], [1.278, 2.555, -0.903], [1.278, 5.11, -0.903], [0.0, 5.11, 0.0], [0.0, 7.665, 0.0], [0.0, 0.0, 0.0], [0.0, 2.555, 0.0], [2.555, 5.11, 0.0], [2.555, 7.665, 0.0], [2.555, 0.0, 0.0], [2.555, 2.555, 0.0], [0.0, 6.387, 0.903], [0.0, 8.942, 0.903], [0.0, 1.278, 0.903], [0.0, 3.832, 0.903], [2.555, 6.387, 0.903], [2.555, 8.942, 0.903], [2.555, 1.278, 0.903], [2.555, 3.832, 0.903], [1.278, 3.832, 1.807], [1.278, 6.387, 1.807], [1.278, 8.942, 1.807], [1.278, 1.278, 1.807], [3.832, 3.832, 1.807], [3.832, 6.387, 1.807], [3.832, 8.942, 1.807], [3.832, 1.278, 1.807], [1.278, 5.11, 2.71], [1.278, 7.665, 2.71], [1.278, 10.22, 2.71], [1.278, 2.555, 2.71], [3.832, 5.11, 2.71], [3.832, 7.665, 2.71], [3.832, 10.22, 2.71], [3.832, 2.555, 2.71], [2.555, 2.576, 3.61], [2.555, 5.108, 3.609], [2.555, 7.644, 3.612], [2.554, 0.004, 3.601], [-0.0, 2.576, 3.614], [0.001, 5.108, 3.625], [0.0, 7.641, 3.614], [0.0, -0.003, 3.597], [2.555, 3.844, 4.519], [2.557, 6.374, 4.517], [5.109, 1.258, 4.497], [5.109, 8.958, 4.499], [0.0, 3.842, 4.528], [5.111, 6.374, 4.526], [2.554, 8.952, 4.517], [2.553, 1.273, 4.521], [1.269, 1.338, 5.384], [3.837, 1.34, 5.382], [1.271, 8.883, 5.382], [3.836, 8.883, 5.382], [3.804, 3.869, 5.458], [3.804, 6.354, 5.458], [1.307, 3.869, 5.459], [1.31, 6.355, 5.458], [3.856, 2.554, 6.274], [3.856, 7.669, 6.275], [1.251, 2.554, 6.275], [1.25, 7.67, 6.276], [1.299, 5.112, 6.369], [3.822, 5.111, 6.368], [3.841, 10.223, 6.378], [1.263, 10.222, 6.378], [5.108, 2.696, 6.978], [5.108, 7.531, 6.978], [2.551, -0.0, 7.209], [5.107, 0.0, 7.225], [0.01, 5.11, 7.845], [2.565, 5.1, 7.941], [3.772, 8.576, 8.154], [1.33, 8.575, 8.156], [3.773, 1.646, 8.15], [1.329, 1.647, 8.152], [5.098, 3.362, 9.171], [5.098, 6.855, 9.171], [2.543, 6.861, 9.334], [2.543, 3.347, 9.343], [5.103, 10.222, 9.381], [2.548, 0.004, 9.44], [1.25, 5.108, 10.499], [3.838, 5.108, 10.499], [3.834, 8.5, 10.618], [1.254, 8.5, 10.619], [3.836, 1.719, 10.627], [1.252, 1.719, 10.628], [5.099, 6.796, 11.835], [5.099, 3.429, 11.849], [5.098, 10.212, 11.91], [2.544, 6.787, 11.864], [2.544, 3.435, 11.881], [2.544, 10.213, 11.916], [1.266, 8.491, 13.143], [1.264, 5.136, 13.121], [1.267, 1.701, 13.153], [3.821, 8.49, 13.143], [3.824, 5.136, 13.121], [3.82, 1.701, 13.152], [5.098, 6.834, 14.423], [5.098, 3.424, 14.362], [5.098, 10.181, 14.422], [2.543, 6.832, 14.423], [2.544, 3.425, 14.375], [2.543, 10.182, 14.419], [3.821, 5.151, 15.651], [3.82, 1.669, 15.645], [3.822, 8.511, 15.734], [1.265, 5.151, 15.651], [1.266, 1.668, 15.645], [1.264, 8.511, 15.734]]}}, {"contact_face": "(010)", "contact_strains_percent": [2.2, 1.7], "area_angstrom2": 39.2, "formula": "B55N56Ni32V16", "electron_barrier_eV": 3.29, "hole_barrier_eV": 2.49, "interface_energy_J_per_m2": 3.82, "rough_electron_barriers_at_the_semiconductors_upper_and_lower_faces_from_the_field_in_its_middle_eV": [2.59, 3.98], "k_mesh": [6, 4, 1], "largest_force_eV_per_angstrom": 0.275, "relaxation_settled": true, "thickest_mixed_layer_angstrom": 0.0, "contact_atoms": 48, "contact_atoms_over_3.6_angstrom_from_the_semiconductors": 26, "structure_from_the_learned_potential": {"lattice_angstrom": [[5.11, 0.0, 0.0], [0.0, 7.665, 0.0], [1.266, -3.828, 31.058]], "species": ["V", "V", "Ni", "Ni", "Ni", "Ni", "V", "V", "Ni", "Ni", "Ni", "Ni", "N", "N", "N", "N", "B", "B", "B", "B", "B", "B", "N", "N", "N", "N", "N", "N", "B", "B", "B", "B", "B", "B", "N", "N", "N", "N", "N", "N", "B", "B", "B", "B", "B", "B", "N", "N", "N", "N", "N", "N", "B", "B", "B", "B", "B", "B", "N", "N", "N", "N", "N", "N", "B", "B", "B", "B", "B", "B", "N", "N", "N", "N", "N", "N", "B", "B", "B", "B", "B", "B", "N", "N", "N", "N", "N", "N", "B", "B", "B", "B", "B", "B", "N", "N", "N", "N", "N", "N", "B", "B", "B", "B", "B", "B", "N", "N", "N", "N", "N", "N", "B", "B", "B", "B", "B", "B", "N", "N", "N", "N", "B", "Ni", "Ni", "Ni", "Ni", "V", "V", "Ni", "Ni", "V", "V", "Ni", "Ni", "V", "V", "Ni", "Ni", "Ni", "Ni", "V", "V", "Ni", "Ni", "Ni", "Ni", "V", "V", "Ni", "Ni", "Ni", "Ni", "V", "V", "Ni", "Ni", "Ni", "Ni"], "cartesian_positions_angstrom": [[5.115, 7.655, -11.185], [2.558, 7.655, -11.185], [2.562, 2.51, -11.149], [5.106, 2.51, -11.148], [2.562, 5.132, -11.153], [5.108, 5.132, -11.153], [3.831, 3.824, -9.474], [1.276, 3.826, -9.472], [1.283, 1.164, -9.417], [1.279, 6.48, -9.422], [3.838, 1.142, -9.352], [3.833, 6.491, -9.367], [3.836, 5.098, -8.071], [1.278, 5.116, -8.074], [1.276, 2.536, -8.075], [3.835, 2.551, -8.071], [2.557, 5.113, -7.245], [2.555, 2.551, -7.241], [0.004, 5.115, -7.24], [0.002, 2.544, -7.236], [2.966, 7.669, -7.061], [4.698, -0.003, -7.063], [0.004, 6.398, -6.322], [2.564, 6.395, -6.326], [2.558, 1.268, -6.317], [-0.001, 1.258, -6.316], [2.554, 3.834, -6.295], [0.002, 3.831, -6.299], [3.836, 3.831, -5.412], [1.286, 6.406, -5.428], [1.28, 1.257, -5.422], [1.278, 3.833, -5.412], [3.839, 6.376, -5.377], [3.834, 1.293, -5.371], [1.277, 5.119, -4.52], [1.277, 2.547, -4.521], [1.276, -0.004, -4.514], [3.833, 5.11, -4.506], [3.838, -0.001, -4.497], [3.83, 2.557, -4.5], [2.551, 0.001, -3.61], [2.547, 2.556, -3.61], [2.55, 5.109, -3.612], [5.12, 0.001, -3.604], [5.117, 2.554, -3.614], [5.116, 5.111, -3.611], [2.555, 1.278, -2.71], [2.555, 3.832, -2.71], [2.555, 6.387, -2.71], [5.11, 1.278, -2.71], [5.11, 3.832, -2.71], [5.11, 6.387, -2.71], [3.832, 6.387, -1.807], [3.832, 1.278, -1.807], [3.832, 3.832, -1.807], [1.278, 6.387, -1.807], [1.278, 1.278, -1.807], [1.278, 3.832, -1.807], [3.832, 7.665, -0.903], [3.832, 2.555, -0.903], [3.832, 5.11, -0.903], [1.278, 7.665, -0.903], [1.278, 2.555, -0.903], [1.278, 5.11, -0.903], [0.0, 5.11, 0.0], [0.0, 0.0, 0.0], [0.0, 2.555, 0.0], [2.555, 5.11, 0.0], [2.555, 0.0, 0.0], [2.555, 2.555, 0.0], [0.0, 6.387, 0.903], [0.0, 1.278, 0.903], [0.0, 3.832, 0.903], [2.555, 6.387, 0.903], [2.555, 1.278, 0.903], [2.555, 3.832, 0.903], [1.278, 3.832, 1.807], [1.278, 6.387, 1.807], [1.278, 1.278, 1.807], [3.832, 3.832, 1.807], [3.832, 6.387, 1.807], [3.832, 1.278, 1.807], [1.278, 5.11, 2.71], [1.278, 7.665, 2.71], [1.278, 2.555, 2.71], [3.832, 5.11, 2.71], [3.832, 7.665, 2.71], [3.832, 2.555, 2.71], [2.556, 2.556, 3.608], [2.555, 5.115, 3.606], [2.555, -0.005, 3.606], [0.0, 2.553, 3.607], [0.002, 5.114, 3.605], [0.001, -0.004, 3.611], [2.556, 6.385, 4.514], [2.554, 1.276, 4.504], [2.557, 3.836, 4.515], [5.106, 1.276, 4.514], [5.111, 3.833, 4.521], [-0.005, 6.384, 4.522], [1.273, 3.832, 5.392], [3.841, 3.829, 5.394], [1.279, 1.275, 5.399], [3.828, 1.274, 5.401], [1.28, 6.39, 5.404], [3.828, 6.393, 5.411], [1.284, 5.124, 6.326], [1.283, 2.539, 6.327], [1.283, 0.001, 6.331], [3.821, 5.124, 6.327], [3.822, 0.005, 6.336], [3.821, 2.534, 6.327], [2.553, 4.899, 7.092], [2.553, 2.756, 7.097], [2.551, 0.004, 7.14], [-0.001, 5.113, 7.3], [-0.003, 2.556, 7.301], [-0.0, 0.002, 7.315], [2.554, 3.83, 8.075], [5.108, 6.377, 8.11], [-0.002, 1.289, 8.11], [-0.0, 3.835, 8.12], [2.552, 7.661, 8.798], [3.851, 1.324, 9.534], [1.253, 1.324, 9.535], [3.852, 6.338, 9.538], [1.251, 6.34, 9.539], [3.839, 3.827, 9.627], [1.276, 3.828, 9.627], [2.552, 5.134, 11.273], [2.55, 2.521, 11.273], [2.552, 7.66, 11.317], [5.105, 7.661, 11.318], [5.107, 5.099, 11.316], [5.105, 2.556, 11.317], [3.821, 3.828, 13.03], [1.278, 3.828, 13.03], [3.83, 1.27, 13.023], [1.27, 1.271, 13.022], [3.83, 6.385, 13.022], [1.269, 6.385, 13.022], [2.55, 7.659, 14.744], [5.105, 7.659, 14.748], [2.549, 5.11, 14.74], [5.104, 5.108, 14.742], [2.549, 2.546, 14.741], [5.104, 2.547, 14.743], [1.272, 3.827, 16.45], [3.827, 3.827, 16.45], [1.271, 1.269, 16.46], [3.826, 1.269, 16.46], [1.27, 6.385, 16.46], [3.825, 6.385, 16.46], [5.102, 7.659, 18.194], [2.547, 7.658, 18.198], [5.103, 5.106, 18.165], [2.548, 5.106, 18.167], [5.102, 2.55, 18.166], [2.548, 2.549, 18.168]]}, "structure_relaxed_in_r2scan": {"lattice_angstrom": [[5.11, 0.0, 0.0], [0.0, 7.665, 0.0], [1.275, -3.541, 31.032]], "species": ["V", "V", "Ni", "Ni", "Ni", "Ni", "V", "V", "Ni", "Ni", "Ni", "Ni", "N", "N", "N", "N", "B", "B", "B", "B", "B", "B", "N", "N", "N", "N", "N", "N", "B", "B", "B", "B", "B", "B", "N", "N", "N", "N", "N", "N", "B", "B", "B", "B", "B", "B", "N", "N", "N", "N", "N", "N", "B", "B", "B", "B", "B", "B", "N", "N", "N", "N", "N", "N", "B", "B", "B", "B", "B", "B", "N", "N", "N", "N", "N", "N", "B", "B", "B", "B", "B", "B", "N", "N", "N", "N", "N", "N", "B", "B", "B", "B", "B", "B", "N", "N", "N", "N", "N", "N", "B", "B", "B", "B", "B", "B", "N", "N", "N", "N", "N", "N", "B", "B", "B", "B", "B", "B", "N", "N", "N", "N", "B", "Ni", "Ni", "Ni", "Ni", "V", "V", "Ni", "Ni", "V", "V", "Ni", "Ni", "V", "V", "Ni", "Ni", "Ni", "Ni", "V", "V", "Ni", "Ni", "Ni", "Ni", "V", "V", "Ni", "Ni", "Ni", "Ni", "V", "V", "Ni", "Ni", "Ni", "Ni"], "cartesian_positions_angstrom": [[5.114, 7.454, -11.125], [2.557, 7.454, -11.125], [2.558, 2.156, -11.052], [5.112, 2.157, -11.052], [2.557, 4.796, -11.227], [5.113, 4.796, -11.227], [3.835, 3.604, -9.46], [1.28, 3.599, -9.462], [1.281, 0.705, -8.89], [1.28, 6.137, -9.64], [3.836, 0.712, -8.898], [3.835, 6.141, -9.639], [3.838, 5.006, -8.128], [1.28, 5.0, -8.119], [1.28, 2.415, -8.008], [3.834, 2.415, -8.007], [2.564, 5.08, -7.288], [2.557, 2.517, -7.169], [-0.001, 5.073, -7.285], [0.003, 2.514, -7.168], [2.557, 7.741, -7.241], [5.115, 0.072, -7.245], [-0.0, 6.418, -6.407], [2.558, 6.424, -6.405], [2.559, 1.258, -6.255], [0.0, 1.253, -6.26], [2.554, 3.826, -6.302], [0.003, 3.822, -6.298], [3.832, 3.835, -5.424], [1.279, 6.404, -5.473], [1.277, 1.262, -5.376], [1.28, 3.836, -5.422], [3.835, 6.403, -5.467], [3.838, 1.265, -5.378], [1.273, 5.127, -4.535], [1.282, 2.559, -4.501], [1.279, -0.021, -4.507], [3.839, 5.124, -4.536], [3.834, -0.013, -4.511], [3.83, 2.557, -4.503], [2.558, -0.01, -3.612], [2.557, 2.557, -3.61], [2.558, 5.119, -3.634], [5.11, -0.01, -3.613], [5.11, 2.556, -3.614], [5.109, 5.119, -3.626], [2.555, 1.278, -2.71], [2.555, 3.832, -2.71], [2.555, 6.387, -2.71], [5.11, 1.278, -2.71], [5.11, 3.832, -2.71], [5.11, 6.387, -2.71], [3.832, 6.387, -1.807], [3.832, 1.278, -1.807], [3.832, 3.832, -1.807], [1.278, 6.387, -1.807], [1.278, 1.278, -1.807], [1.278, 3.832, -1.807], [3.832, 7.665, -0.903], [3.832, 2.555, -0.903], [3.832, 5.11, -0.903], [1.278, 7.665, -0.903], [1.278, 2.555, -0.903], [1.278, 5.11, -0.903], [0.0, 5.11, 0.0], [0.0, 0.0, 0.0], [0.0, 2.555, 0.0], [2.555, 5.11, 0.0], [2.555, 0.0, 0.0], [2.555, 2.555, 0.0], [0.0, 6.387, 0.903], [0.0, 1.278, 0.903], [0.0, 3.832, 0.903], [2.555, 6.387, 0.903], [2.555, 1.278, 0.903], [2.555, 3.832, 0.903], [1.278, 3.832, 1.807], [1.278, 6.387, 1.807], [1.278, 1.278, 1.807], [3.832, 3.832, 1.807], [3.832, 6.387, 1.807], [3.832, 1.278, 1.807], [1.278, 5.11, 2.71], [1.278, 7.665, 2.71], [1.278, 2.555, 2.71], [3.832, 5.11, 2.71], [3.832, 7.665, 2.71], [3.832, 2.555, 2.71], [2.555, 2.548, 3.605], [2.555, 5.116, 3.606], [2.555, -0.0, 3.606], [0.0, 2.546, 3.609], [0.0, 5.117, 3.608], [0.0, -0.0, 3.613], [2.554, 6.391, 4.512], [2.558, 1.275, 4.513], [2.556, 3.831, 4.505], [5.107, 1.275, 4.522], [5.11, 3.832, 4.515], [0.002, 6.389, 4.522], [1.272, 3.831, 5.399], [3.839, 3.834, 5.399], [1.28, 1.273, 5.416], [3.83, 1.271, 5.422], [1.282, 6.392, 5.421], [3.829, 6.39, 5.417], [1.285, 5.118, 6.323], [1.284, 2.543, 6.323], [1.292, 0.002, 6.329], [3.826, 5.121, 6.325], [3.818, -0.004, 6.33], [3.825, 2.546, 6.322], [2.555, 4.915, 7.095], [2.555, 2.744, 7.096], [2.555, 0.001, 7.157], [0.001, 5.112, 7.304], [-0.001, 2.552, 7.303], [0.0, -0.001, 7.312], [2.555, 3.83, 8.067], [5.11, 6.381, 8.116], [0.001, 1.282, 8.115], [0.001, 3.832, 8.112], [2.555, 7.664, 8.816], [3.876, 1.315, 9.559], [1.235, 1.316, 9.559], [3.874, 6.346, 9.56], [1.236, 6.347, 9.56], [3.833, 3.833, 9.605], [1.278, 3.833, 9.605], [2.555, 5.124, 11.262], [2.555, 2.54, 11.258], [2.556, 7.664, 11.27], [5.11, 7.664, 11.331], [5.11, 5.094, 11.317], [5.11, 2.57, 11.311], [3.828, 3.825, 13.032], [1.283, 3.825, 13.032], [3.825, 1.282, 13.017], [1.286, 1.282, 13.017], [3.824, 6.388, 13.022], [1.286, 6.388, 13.022], [2.556, 7.674, 14.74], [5.111, 7.675, 14.744], [2.556, 5.102, 14.737], [5.111, 5.106, 14.726], [2.556, 2.543, 14.755], [5.11, 2.542, 14.746], [1.277, 3.833, 16.45], [3.834, 3.833, 16.45], [1.277, 1.27, 16.488], [3.835, 1.27, 16.488], [1.276, 6.385, 16.436], [3.835, 6.385, 16.436], [5.111, 7.61, 18.184], [2.556, 7.611, 18.187], [5.111, 5.136, 18.161], [2.556, 5.137, 18.158], [5.111, 2.597, 18.188], [2.556, 2.596, 18.186]]}}, {"contact_face": "(103)", "contact_strains_percent": [2.2, 1.9], "area_angstrom2": 39.2, "formula": "B54N58Ni32V16", "electron_barrier_eV": 3.12, "hole_barrier_eV": 2.66, "interface_energy_J_per_m2": 3.12, "k_mesh": [6, 4, 1], "largest_force_eV_per_angstrom": 0.229, "relaxation_settled": true, "thickest_mixed_layer_angstrom": 0.0, "contact_atoms": 48, "contact_atoms_over_3.6_angstrom_from_the_semiconductors": 24, "structure_from_the_learned_potential": {"lattice_angstrom": [[2.555, 5.11, 0.0], [-5.11, 5.11, 0.0], [-1.396, -1.403, 31.184]], "species": ["V", "V", "Ni", "Ni", "Ni", "Ni", "Ni", "Ni", "V", "V", "Ni", "Ni", "N", "N", "N", "N", "N", "B", "B", "B", "B", "B", "B", "N", "N", "N", "N", "N", "N", "B", "B", "B", "B", "B", "B", "N", "N", "N", "N", "N", "N", "B", "B", "B", "B", "B", "B", "N", "N", "N", "N", "N", "N", "B", "B", "B", "B", "B", "B", "N", "N", "N", "N", "N", "N", "B", "B", "B", "B", "B", "B", "N", "N", "N", "N", "N", "N", "B", "B", "B", "B", "B", "B", "N", "N", "N", "N", "N", "N", "B", "B", "B", "B", "B", "B", "N", "N", "N", "N", "N", "N", "B", "B", "B", "B", "B", "B", "N", "N", "N", "N", "N", "N", "B", "B", "B", "B", "B", "B", "N", "N", "N", "N", "N", "Ni", "Ni", "V", "V", "Ni", "Ni", "Ni", "Ni", "Ni", "Ni", "V", "V", "Ni", "Ni", "V", "V", "Ni", "Ni", "Ni", "Ni", "V", "V", "Ni", "Ni", "Ni", "Ni", "V", "V", "Ni", "Ni", "Ni", "Ni", "V", "V", "Ni", "Ni"], "cartesian_positions_angstrom": [[-2.519, 5.159, -11.324], [0.023, 2.586, -11.309], [-2.538, 2.609, -11.295], [0.011, 5.116, -11.264], [-2.567, 7.721, -11.254], [0.015, 0.051, -11.214], [-1.208, 6.387, -9.609], [-1.214, 3.878, -9.566], [-3.792, 3.789, -9.528], [1.19, 6.381, -9.518], [1.331, 3.813, -9.469], [-3.808, 6.404, -9.459], [-1.282, 2.612, -8.121], [-1.281, 7.604, -8.106], [1.283, 2.557, -8.093], [-3.832, 5.104, -8.076], [1.276, 5.116, -8.073], [0.004, 7.663, -7.288], [-0.006, 2.578, -7.282], [-2.555, 7.646, -7.267], [-5.109, 5.107, -7.201], [0.245, 5.118, -7.06], [-2.808, 5.106, -7.056], [-2.551, 3.834, -6.33], [-0.019, 3.853, -6.324], [-0.005, 6.385, -6.323], [-2.546, 6.368, -6.318], [-0.008, 1.292, -6.307], [-2.552, 8.93, -6.297], [-1.286, 3.844, -5.404], [-1.271, 6.376, -5.409], [1.298, 3.824, -5.392], [-3.862, 6.397, -5.394], [-1.257, 1.289, -5.388], [-1.298, 8.924, -5.397], [-1.281, 2.564, -4.512], [-3.834, 7.663, -4.504], [1.282, 5.109, -4.503], [-1.277, 5.113, -4.509], [-1.278, 7.656, -4.514], [-3.84, 5.101, -4.516], [0.002, 0.002, -3.598], [-0.004, 2.555, -3.599], [0.001, 5.112, -3.599], [-2.556, 2.554, -3.6], [-2.558, 5.106, -3.606], [-2.554, 7.668, -3.599], [0.0, 1.278, -2.71], [0.0, 3.832, -2.71], [0.0, 6.387, -2.71], [-2.555, 3.832, -2.71], [-2.555, 6.387, -2.71], [-2.555, 8.942, -2.71], [-1.278, 8.942, -1.807], [-3.832, 6.387, -1.807], [1.278, 3.832, -1.807], [-1.278, 1.278, -1.807], [-1.278, 3.832, -1.807], [-1.278, 6.387, -1.807], [-3.832, 5.11, -0.903], [-3.832, 7.665, -0.903], [1.278, 5.11, -0.903], [-1.278, 2.555, -0.903], [-1.278, 5.11, -0.903], [-1.278, 7.665, -0.903], [-2.555, 2.555, 0.0], [-2.555, 5.11, 0.0], [-2.555, 7.665, 0.0], [0.0, 0.0, 0.0], [0.0, 2.555, 0.0], [0.0, 5.11, 0.0], [-2.555, 3.832, 0.903], [-2.555, 6.387, 0.903], [-2.555, 8.942, 0.903], [0.0, 1.278, 0.903], [0.0, 3.832, 0.903], [0.0, 6.387, 0.903], [-1.278, 1.278, 1.807], [-1.278, 3.832, 1.807], [-1.278, 6.387, 1.807], [-3.832, 3.832, 1.807], [-3.832, 6.387, 1.807], [1.278, 3.832, 1.807], [-1.278, 2.555, 2.71], [-1.278, 5.11, 2.71], [-1.278, 7.665, 2.71], [-3.832, 5.11, 2.71], [-3.832, 7.665, 2.71], [1.278, 5.11, 2.71], [0.003, -0.012, 3.605], [0.002, 2.55, 3.596], [0.002, 5.115, 3.592], [-2.556, 2.569, 3.606], [-2.557, 5.109, 3.616], [-2.554, 7.668, 3.612], [0.0, 3.834, 4.504], [-0.0, 6.395, 4.507], [-2.561, 8.94, 4.524], [-2.551, 3.835, 4.523], [0.006, 1.268, 4.513], [-2.552, 6.39, 4.523], [-1.276, 1.275, 5.371], [1.27, 3.828, 5.401], [-1.27, 3.84, 5.4], [-3.819, 6.357, 5.411], [-1.276, 8.936, 5.421], [-1.283, 6.417, 5.403], [-3.826, 5.094, 6.325], [-1.261, 2.567, 6.318], [1.272, 5.097, 6.322], [1.266, 2.571, 6.332], [-1.273, 7.667, 6.326], [-1.26, 5.103, 6.324], [0.006, 2.31, 7.073], [0.0, 5.369, 7.063], [-2.549, 2.59, 7.256], [-2.549, 10.178, 7.259], [-2.534, 5.1, 7.278], [-2.563, 7.662, 7.284], [0.004, 1.282, 8.085], [0.004, 6.384, 8.088], [-2.555, 6.375, 8.098], [-2.506, 3.832, 8.121], [-2.594, 8.938, 8.127], [-1.295, 6.347, 9.471], [-3.806, 6.338, 9.479], [-3.805, 3.833, 9.529], [-1.254, 1.287, 9.544], [1.238, 3.763, 9.574], [-1.282, 3.742, 9.614], [2.527, 5.114, 11.257], [-0.021, 2.533, 11.262], [-0.078, 7.606, 11.266], [-2.6, 5.11, 11.268], [-0.041, 5.057, 11.326], [-2.604, 7.634, 11.331], [-1.333, 8.901, 12.987], [1.222, 6.345, 12.995], [-3.881, 6.347, 13.013], [-1.324, 3.796, 12.988], [-1.322, 6.356, 13.023], [1.246, 3.81, 13.019], [-2.618, 7.609, 14.73], [-0.072, 5.056, 14.726], [2.496, 5.064, 14.735], [-0.056, 7.621, 14.726], [-2.614, 5.059, 14.742], [-0.06, 2.512, 14.737], [-3.915, 6.319, 16.45], [-1.359, 3.762, 16.454], [1.196, 3.767, 16.453], [-1.364, 6.312, 16.471], [-1.351, 8.88, 16.466], [1.201, 6.329, 16.459], [2.446, 5.024, 18.175], [-0.097, 7.571, 18.166], [-0.085, 2.476, 18.183], [-2.654, 5.03, 18.198], [-2.656, 7.604, 18.198], [-0.078, 5.028, 18.2]]}, "structure_relaxed_in_r2scan": {"lattice_angstrom": [[2.555, 5.11, 0.0], [-5.11, 5.11, 0.0], [-1.273, -1.269, 31.133]], "species": ["V", "V", "Ni", "Ni", "Ni", "Ni", "Ni", "Ni", "V", "V", "Ni", "Ni", "N", "N", "N", "N", "N", "B", "B", "B", "B", "B", "B", "N", "N", "N", "N", "N", "N", "B", "B", "B", "B", "B", "B", "N", "N", "N", "N", "N", "N", "B", "B", "B", "B", "B", "B", "N", "N", "N", "N", "N", "N", "B", "B", "B", "B", "B", "B", "N", "N", "N", "N", "N", "N", "B", "B", "B", "B", "B", "B", "N", "N", "N", "N", "N", "N", "B", "B", "B", "B", "B", "B", "N", "N", "N", "N", "N", "N", "B", "B", "B", "B", "B", "B", "N", "N", "N", "N", "N", "N", "B", "B", "B", "B", "B", "B", "N", "N", "N", "N", "N", "N", "B", "B", "B", "B", "B", "B", "N", "N", "N", "N", "N", "Ni", "Ni", "V", "V", "Ni", "Ni", "Ni", "Ni", "Ni", "Ni", "V", "V", "Ni", "Ni", "V", "V", "Ni", "Ni", "Ni", "Ni", "V", "V", "Ni", "Ni", "Ni", "Ni", "V", "V", "Ni", "Ni", "Ni", "Ni", "V", "V", "Ni", "Ni"], "cartesian_positions_angstrom": [[-2.517, 5.15, -11.323], [0.002, 2.568, -11.31], [-2.577, 2.589, -11.316], [-0.006, 5.08, -11.254], [-2.547, 7.688, -11.24], [-0.012, 0.04, -11.225], [-1.191, 6.334, -9.504], [-1.253, 3.868, -9.528], [-3.783, 3.795, -9.542], [1.154, 6.395, -9.532], [1.329, 3.793, -9.451], [-3.81, 6.402, -9.447], [-1.283, 2.598, -8.108], [-1.278, 7.621, -8.099], [1.283, 2.553, -8.082], [-3.842, 5.095, -8.082], [1.284, 5.115, -8.081], [-0.0, 7.669, -7.275], [-0.008, 2.568, -7.266], [-2.55, 7.651, -7.261], [-5.112, 5.109, -7.23], [0.166, 5.112, -7.143], [-2.734, 5.108, -7.13], [-2.554, 3.843, -6.326], [-0.009, 3.85, -6.326], [-0.001, 6.382, -6.331], [-2.545, 6.368, -6.324], [-0.006, 1.282, -6.31], [-2.551, 8.936, -6.308], [-1.28, 3.847, -5.424], [-1.272, 6.374, -5.425], [1.292, 3.834, -5.41], [-3.849, 6.39, -5.412], [-1.267, 1.288, -5.412], [-1.293, 8.934, -5.41], [-1.281, 2.565, -4.518], [-3.831, 7.665, -4.514], [1.282, 5.116, -4.509], [-1.278, 5.112, -4.509], [-1.274, 7.656, -4.519], [-3.836, 5.108, -4.512], [0.001, -0.0, -3.608], [-0.001, 2.557, -3.613], [0.001, 5.11, -3.612], [-2.556, 2.555, -3.613], [-2.558, 5.11, -3.611], [-2.552, 7.663, -3.612], [0.0, 1.278, -2.71], [0.0, 3.832, -2.71], [0.0, 6.387, -2.71], [-2.555, 3.832, -2.71], [-2.555, 6.387, -2.71], [-2.555, 8.942, -2.71], [-1.278, 8.942, -1.807], [-3.832, 6.387, -1.807], [1.278, 3.832, -1.807], [-1.278, 1.278, -1.807], [-1.278, 3.832, -1.807], [-1.278, 6.387, -1.807], [-3.832, 5.11, -0.903], [-3.832, 7.665, -0.903], [1.278, 5.11, -0.903], [-1.278, 2.555, -0.903], [-1.278, 5.11, -0.903], [-1.278, 7.665, -0.903], [-2.555, 2.555, 0.0], [-2.555, 5.11, 0.0], [-2.555, 7.665, 0.0], [0.0, 0.0, 0.0], [0.0, 2.555, 0.0], [0.0, 5.11, 0.0], [-2.555, 3.832, 0.903], [-2.555, 6.387, 0.903], [-2.555, 8.942, 0.903], [0.0, 1.278, 0.903], [0.0, 3.832, 0.903], [0.0, 6.387, 0.903], [-1.278, 1.278, 1.807], [-1.278, 3.832, 1.807], [-1.278, 6.387, 1.807], [-3.832, 3.832, 1.807], [-3.832, 6.387, 1.807], [1.278, 3.832, 1.807], [-1.278, 2.555, 2.71], [-1.278, 5.11, 2.71], [-1.278, 7.665, 2.71], [-3.832, 5.11, 2.71], [-3.832, 7.665, 2.71], [1.278, 5.11, 2.71], [-0.001, 0.001, 3.612], [0.0, 2.556, 3.609], [-0.0, 5.1, 3.608], [-2.554, 2.551, 3.611], [-2.554, 5.105, 3.614], [-2.557, 7.668, 3.615], [0.0, 3.828, 4.516], [0.002, 6.383, 4.51], [-2.561, 8.946, 4.513], [-2.545, 3.827, 4.511], [-0.001, 1.277, 4.517], [-2.552, 6.386, 4.515], [-1.278, 1.274, 5.404], [1.269, 3.823, 5.419], [-1.267, 3.834, 5.42], [-3.829, 6.367, 5.42], [-1.276, 8.939, 5.416], [-1.277, 6.407, 5.416], [-3.832, 5.094, 6.308], [-1.26, 2.56, 6.322], [1.262, 5.095, 6.325], [1.265, 2.559, 6.33], [-1.28, 7.675, 6.311], [-1.26, 5.104, 6.323], [0.006, 2.4, 7.159], [-0.004, 5.278, 7.139], [-2.556, 2.586, 7.244], [-2.554, 10.184, 7.251], [-2.548, 5.1, 7.252], [-2.56, 7.665, 7.263], [0.0, 1.258, 8.08], [0.01, 6.401, 8.08], [-2.552, 6.373, 8.076], [-2.518, 3.837, 8.095], [-2.588, 8.936, 8.105], [-1.296, 6.365, 9.437], [-3.791, 6.335, 9.444], [-3.817, 3.859, 9.53], [-1.262, 1.319, 9.545], [1.233, 3.79, 9.502], [-1.217, 3.729, 9.478], [2.53, 5.139, 11.253], [0.01, 2.558, 11.229], [-0.063, 7.654, 11.251], [-2.567, 5.099, 11.237], [-0.032, 5.066, 11.293], [-2.59, 7.651, 11.318], [-1.304, 8.925, 12.969], [1.244, 6.376, 12.965], [-3.846, 6.365, 12.984], [-1.287, 3.812, 12.967], [-1.284, 6.387, 12.995], [1.282, 3.846, 12.99], [-2.572, 7.651, 14.693], [-0.021, 5.098, 14.695], [2.543, 5.114, 14.709], [-0.003, 7.671, 14.703], [-2.554, 5.112, 14.708], [-0.002, 2.558, 14.713], [-3.844, 6.383, 16.414], [-1.279, 3.831, 16.413], [1.272, 3.844, 16.409], [-1.293, 6.389, 16.424], [-1.265, 8.958, 16.426], [1.284, 6.408, 16.427], [2.547, 5.116, 18.132], [-0.007, 7.659, 18.124], [0.021, 2.564, 18.148], [-2.543, 5.125, 18.145], [-2.559, 7.707, 18.146], [0.024, 5.129, 18.157]]}}], "notes_on_the_results": {"notes": ["in cell 3 the two interfaces together hold much more N than the semiconductor's formula gives, as the search could add and remove atoms; a real contact with less N to draw on could have another barrier", "the search could add or remove atoms at the chemical potentials given, as if from a reservoir, and the interface energy includes what that gained; had the two crystals been their only source, with pure elements left over, the same cells would give 4.21 J/m², or less if those elements reacted in turn"]}, "run_times": ["structure search with the learned potential PET-MAD, 6 runs (159 to 208 atoms): 976 to 1,505 s each on 16 vCPUs (AMD EPYC).", "r²SCAN relaxation in our DFT code, 3 runs (159 to 197 atoms): 408 to 630 s each on 16 vCPUs (AMD EPYC).", "r²SCAN single point in our DFT code (197 atoms): 1,830 s on 16 vCPUs (AMD EPYC).", "r²SCAN single point in our DFT code, 2 runs (159 to 160 atoms): 130 to 138 s each on 16 vCPUs (AMD EPYC)."]}